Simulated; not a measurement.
{"series": "A free film of polar orthorhombic (Pmn2₁) HfO2 with (011) faces, at its crystal's own lattice, bare", "what_changes": "the thickness", "about": "These values are gathered from the members' own records, and the series may have further members that aren't given here. A pair of members is compared in the methods that have both. The methods disagree on it if two put it in opposite orders, each by more than any stated margin, and it's otherwise too close to tell if one is within that margin. Signs are counted likewise. A percentage is null where the mean size is within the margin. Agreement between methods doesn't show that they're right.", "quantities": [{"quantity": "the film's energy over the compound's usual crystal, in meV per cation", "methods_and_checks": ["Single points, in VASP unless another code is named, on r²SCAN+rVV10 structures that the learned potential PET-MAD searched, at 0 K with static nuclei. One-shot HSE06 is HSE06's energy and levels on r²SCAN+rVV10's orbitals, without self-consistency. r²SCAN+rVV10's bare surface energies, as means over Wulff shapes, against 17 measured on oxides, nearly all by calorimetry on powders: 28% off on average (our mark is 25%), and 7 are too large in size; the changes between them are 79% off (mark 50%), and 37 of 49 go the right way. This missed our marks. The measurements disagree too: monoclinic ZrO2 has 3.45 J/m² by its heat of solution (Radha et al., 2009), and 1.93 by that of adsorbing water (Drazin and Castro, 2015). r²SCAN+rVV10's shifts of the outer atoms, against 18 from diffraction on TiO2, Al2O3, MgO and ZnO: 64% off on average (our mark is 40%), and 12 are too large in size; 16 of 18 have the right sign. This missed our marks. A search with twice the effort, from another seed, found a lower form, by over 0.02 J/m², in 0 of 40 bare films that keep their phase. The largest gain was 0.00 J/m², or 0% of their mean surface energy. The records give the forms so found, but a film with no such start may have missed as much."], "members": [{"member": "2 layers", "note": "It has left its phase, as it was cut.", "r²SCAN+rVV10": 1022.6, "r²SCAN": 868.9, "PBEsol": 815.9, "LDA": 964.8, "one-shot HSE06": 780.0, "HSE06": 777.4}, {"member": "3 layers", "note": "It has left its phase, as it was cut.", "r²SCAN+rVV10": 712.2, "r²SCAN": 605.3, "PBEsol": 569.7, "LDA": 670.0, "one-shot HSE06": 544.3, "HSE06": 542.5}, {"member": "4 layers", "note": "It has left its phase, as it was cut, and its middle fits the monoclinic (P2₁/c) crystal.", "r²SCAN+rVV10": 541.5, "r²SCAN": 459.5, "PBEsol": 433.1, "LDA": 507.6, "one-shot HSE06": 412.7, "HSE06": 411.2}, {"member": "5 layers", "note": "It has left its phase, as it was cut, and its middle fits the monoclinic (P2₁/c) crystal.", "r²SCAN+rVV10": 438.6, "r²SCAN": 372.7, "PBEsol": 350.7, "LDA": 409.1, "one-shot HSE06": 334.6}, {"member": "8 layers", "note": "It has left its phase, as it was cut, and its middle fits the monoclinic (P2₁/c) crystal.", "r²SCAN+rVV10": 283.0, "r²SCAN": 241.9, "PBEsol": 228.1, "LDA": 263.8, "one-shot HSE06": 217.8}], "agreement": {"margin": 3.0, "all methods": {"on_each_member's_sign": {"agree": 5, "disagree": 0}, "on_each_pair's_order": {"agree": 10, "disagree": 0}}, "r²SCAN against r²SCAN+rVV10": {"on_each_member's_sign": {"agree": 5, "disagree": 0}, "on_each_pair's_order": {"agree": 10, "disagree": 0}, "mean_difference": -89.9, "mean_absolute_difference_as_percent_of_the_mean_size": 15.0, "mean_absolute_difference_in_changes_between_members_as_percent_of_their_mean_size": 15.2}, "PBEsol against r²SCAN+rVV10": {"on_each_member's_sign": {"agree": 5, "disagree": 0}, "on_each_pair's_order": {"agree": 10, "disagree": 0}, "mean_difference": -120.0, "mean_absolute_difference_as_percent_of_the_mean_size": 20.0, "mean_absolute_difference_in_changes_between_members_as_percent_of_their_mean_size": 20.4}, "LDA against r²SCAN+rVV10": {"on_each_member's_sign": {"agree": 5, "disagree": 0}, "on_each_pair's_order": {"agree": 10, "disagree": 0}, "mean_difference": -36.5, "mean_absolute_difference_as_percent_of_the_mean_size": 6.1, "mean_absolute_difference_in_changes_between_members_as_percent_of_their_mean_size": 5.1}, "one-shot HSE06 against r²SCAN+rVV10": {"on_each_member's_sign": {"agree": 5, "disagree": 0}, "on_each_pair's_order": {"agree": 10, "disagree": 0}, "mean_difference": -142.0, "mean_absolute_difference_as_percent_of_the_mean_size": 23.6, "mean_absolute_difference_in_changes_between_members_as_percent_of_their_mean_size": 23.9}, "HSE06 against r²SCAN+rVV10": {"on_each_member's_sign": {"agree": 3, "disagree": 0}, "on_each_pair's_order": {"agree": 3, "disagree": 0}, "mean_difference": -182.0, "mean_absolute_difference_as_percent_of_the_mean_size": 24.0, "mean_absolute_difference_in_changes_between_members_as_percent_of_their_mean_size": 23.9}}}, {"quantity": "the film's gap, in eV", "methods_and_checks": ["Single points, in VASP unless another code is named, on r²SCAN+rVV10 structures that the learned potential PET-MAD searched, at 0 K with static nuclei. One-shot HSE06 is HSE06's energy and levels on r²SCAN+rVV10's orbitals, without self-consistency. The crystals' ionisation energies in HSE06, one-shot or self-consistent, against 9 from photoemission on oxides and GaN: 7% off on average (our mark is 10%), and 3 are too large in size; the changes between them are 71% off (mark 50%), and 24 of 27 go the right way. This missed our marks. A search with twice the effort, from another seed, found a lower form, by over 0.02 J/m², in 0 of 40 bare films that keep their phase. The largest gain was 0.00 J/m², or 0% of their mean surface energy. The records give the forms so found, but a film with no such start may have missed as much. One-shot gaps are wider than self-consistent ones by 10% in TiO2, 32% in CeO2, and within 5% of them in our other compounds that had both."], "members": [{"member": "2 layers", "note": "It has left its phase, as it was cut.", "r²SCAN+rVV10": 4.47, "one-shot HSE06": 5.59, "HSE06": 5.45}, {"member": "3 layers", "note": "It has left its phase, as it was cut.", "r²SCAN+rVV10": 4.49, "one-shot HSE06": 5.72, "HSE06": 5.59}, {"member": "4 layers", "note": "It has left its phase, as it was cut, and its middle fits the monoclinic (P2₁/c) crystal.", "r²SCAN+rVV10": 4.35, "one-shot HSE06": 5.58, "HSE06": 5.46}, {"member": "5 layers", "note": "It has left its phase, as it was cut, and its middle fits the monoclinic (P2₁/c) crystal.", "r²SCAN+rVV10": 4.25, "one-shot HSE06": 5.47}, {"member": "8 layers", "note": "It has left its phase, as it was cut, and its middle fits the monoclinic (P2₁/c) crystal.", "r²SCAN+rVV10": 4.18, "one-shot HSE06": 5.4}], "agreement": {"margin": 0.05, "all methods": {"on_each_member's_sign": {"agree": 5, "disagree": 0}, "on_each_pair's_order": {"agree": 8, "disagree": 0, "too_close_to_tell": 2}}, "one-shot HSE06 against r²SCAN+rVV10": {"on_each_member's_sign": {"agree": 5, "disagree": 0}, "on_each_pair's_order": {"agree": 8, "disagree": 0, "too_close_to_tell": 2}, "mean_difference": 1.2, "mean_absolute_difference_as_percent_of_the_mean_size": 27.7, "mean_absolute_difference_in_changes_between_members_as_percent_of_their_mean_size": 27.4}, "HSE06 against r²SCAN+rVV10": {"on_each_member's_sign": {"agree": 3, "disagree": 0}, "on_each_pair's_order": {"agree": 1, "disagree": 0, "too_close_to_tell": 2}, "mean_difference": 1.06, "mean_absolute_difference_as_percent_of_the_mean_size": 24.0, "mean_absolute_difference_in_changes_between_members_as_percent_of_their_mean_size": 92.9}}}, {"quantity": "the vacuum's level beside the polarisation's negative face, over that beside its positive one, in eV", "methods_and_checks": ["Single points, in VASP unless another code is named, on r²SCAN+rVV10 structures that the learned potential PET-MAD searched, at 0 K with static nuclei. One-shot HSE06 is HSE06's energy and levels on r²SCAN+rVV10's orbitals, without self-consistency. It hasn't been checked against measurements. A search with twice the effort, from another seed, found a lower form, by over 0.02 J/m², in 0 of 40 bare films that keep their phase. The largest gain was 0.00 J/m², or 0% of their mean surface energy. The records give the forms so found, but a film with no such start may have missed as much."], "members": [{"member": "2 layers", "note": "It has left its phase, as it was cut.", "r²SCAN+rVV10": 0.0, "r²SCAN": 0.0, "PBEsol": 0.0, "LDA": 0.0}, {"member": "3 layers", "note": "It has left its phase, as it was cut.", "r²SCAN+rVV10": 0.0, "r²SCAN": 0.0, "PBEsol": 0.0, "LDA": 0.0}, {"member": "4 layers", "note": "It has left its phase, as it was cut, and its middle fits the monoclinic (P2₁/c) crystal.", "r²SCAN+rVV10": 0.0, "r²SCAN": 0.0, "PBEsol": 0.0, "LDA": 0.0}, {"member": "5 layers", "note": "It has left its phase, as it was cut, and its middle fits the monoclinic (P2₁/c) crystal.", "r²SCAN+rVV10": 0.0, "r²SCAN": 0.0, "PBEsol": 0.0, "LDA": 0.0}, {"member": "8 layers", "note": "It has left its phase, as it was cut, and its middle fits the monoclinic (P2₁/c) crystal.", "r²SCAN+rVV10": 0.0, "r²SCAN": 0.0, "PBEsol": 0.0, "LDA": 0.0}], "agreement": {"margin": 0.05, "all methods": {"on_each_member's_sign": {"agree": 0, "disagree": 0, "too_close_to_tell": 5}, "on_each_pair's_order": {"agree": 0, "disagree": 0, "too_close_to_tell": 10}}, "r²SCAN against r²SCAN+rVV10": {"on_each_member's_sign": {"agree": 0, "disagree": 0, "too_close_to_tell": 5}, "on_each_pair's_order": {"agree": 0, "disagree": 0, "too_close_to_tell": 10}, "mean_difference": 0.0, "mean_absolute_difference_as_percent_of_the_mean_size": null, "mean_absolute_difference_in_changes_between_members_as_percent_of_their_mean_size": null}, "PBEsol against r²SCAN+rVV10": {"on_each_member's_sign": {"agree": 0, "disagree": 0, "too_close_to_tell": 5}, "on_each_pair's_order": {"agree": 0, "disagree": 0, "too_close_to_tell": 10}, "mean_difference": 0.0, "mean_absolute_difference_as_percent_of_the_mean_size": null, "mean_absolute_difference_in_changes_between_members_as_percent_of_their_mean_size": null}, "LDA against r²SCAN+rVV10": {"on_each_member's_sign": {"agree": 0, "disagree": 0, "too_close_to_tell": 5}, "on_each_pair's_order": {"agree": 0, "disagree": 0, "too_close_to_tell": 10}, "mean_difference": 0.0, "mean_absolute_difference_as_percent_of_the_mean_size": null, "mean_absolute_difference_in_changes_between_members_as_percent_of_their_mean_size": null}}}]}